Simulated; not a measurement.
{"formula": "KVP2O7", "space_group": "P2_1/c", "property": "refractive index and optical absorption", "method": {"name": "r²SCAN+U by independent particles, moved to HSE06's gap, without excitons, local fields, phonons or spin–orbit coupling", "program": "dft", "known_error": "We have no test on magnets, and in our tests on 54 other crystals with direct gaps over 1.2 eV, it missed the refractive index measured below the gap by 3% on average."}, "notes": ["The onsets share the error of HSE06's gap. In our tests on seven magnetic oxides of Ti or V, HSE06's gap was 0.9 to 2.2 eV wider than the measured one.", "The remaining notes are on the crystal's structure and ground state.", "In our tests on oxides, the gap in r²SCAN with a U missed measured ones by 0.5 eV on average, and was about as often too wide as too narrow.", "r²SCAN+U can choose the wrong magnetic order, or give one to a crystal that really has none."], "caution": "Some of these results are doubtful; see the notes after them.", "structure": {"cell": {"a": 7.369, "b": 10.094, "c": 8.204, "beta": 106.66}, "sites": [["K", "4e", 0.1746, 0.1755, 0.0527], ["V", "4e", 0.2355, 0.5998, 0.2622], ["P", "4e", 0.1366, 0.5977, 0.8316], ["P", "4e", 0.445, 0.6384, 0.6928], ["O", "4e", 0.0058, 0.0029, 0.2204], ["O", "4e", 0.0846, 0.7367, 0.7583], ["O", "4e", 0.1426, 0.592, 0.0157], ["O", "4e", 0.3191, 0.607, 0.5157], ["O", "4e", 0.346, 0.5639, 0.8201], ["O", "4e", 0.3581, 0.0784, 0.7701], ["O", "4e", 0.4597, 0.7161, 0.2416]], "relaxed_in": "r²SCAN+U (U = 1 eV on V)", "starting_structure": "a measured one from the Crystallography Open Database"}, "values": {"refractive_index_at_long_wavelengths": 1.64, "electronic_permittivity": 2.69, "refractive_index_at_589_nm": 1.66, "refractive_index_at_589_nm_by_polarisation": {"at 9° from a": 1.63, "along b": 1.67, "nearly perpendicular to the ab plane": 1.69}, "birefringence_at_long_wavelengths": 0.052, "birefringence_at_589_nm": 0.062, "abbe_number": 37, "onset_of_direct_absorption_at_1_per_μm_eV": 3.27, "onset_above_band_gap_eV": 0.04, "onset_of_direct_absorption_at_10_per_μm_eV": 5.35, "direct_absorption_at_589_nm_per_μm": 0, "efficiency_of_an_ideal_solar_cell_0.5_μm_thick_by_direct_absorption_percent": 2.1}, "ground_state": {"method": "r²SCAN+U", "program": "dft", "energy_above_hull_meV_per_atom": 0, "magnetic_order": "ferromagnetic", "kind_of_order_is_decided_in_this_method": false}, "notes_on_the_results": {"notes": ["Every transition is moved up by 1.70 eV, which makes the least direct gap 3.23 eV, as in HSE06. That is also its band gap.", "The transition across r²SCAN+U's least direct gap, at Γ, is forbidden or nearly so: its Kane energy 2|p|²/m is under 0.01 eV. No transition at that point up to 3.0 eV higher has a mean Kane energy of 1 eV.", "Some polarisation reaches 1 per μm at 3.26 eV, and at 3.37 eV all of them do, a spread of 0.11 eV. The first polarisation lies perpendicular to the ab plane and the last nearly perpendicular to the bc plane, 75° apart.", "Up to 10 eV, the mean ε₂, smoothed by 0.1 eV, has 5 peaks, of which the lowest in energy and the most prominent are 0.30 at 3.5 eV, 0.93 at 5.5 eV, 0.86 at 6.9 eV and 1.8 at 8.8 eV.", "The shift exceeds the gap that it corrects, so the strength of the absorption near the edge is uncertain. Where that absorption is strong, the index is uncertain too, even at long wavelengths. In a magnet one shift for all transitions is crude, and those within an ion's own shell, which colour many such crystals, are missing.", "The remaining notes are on the crystal's structure and ground state.", "The magnetic order is undecided, since the lowest states are too close to rank with confidence.", "The gap depends on the order: in r²SCAN+U and on the same k-points, another state, with opposed spins and no net moment, has a gap that is 0.06 eV wider."]}, "run_times": {"this_property": ["HSE06 single point with band energies (44 atoms, 12 k-points, bands at 7 k-points, spin-polarised): 1.8 min on 16 vCPUs (AMD EPYC).", "r²SCAN+U single point with independent-particle optics (44 atoms, 72 k-points, 299 bands, k·p interpolation between the k-points, spin-polarised): 2.7 min on 16 vCPUs (AMD EPYC).", "r²SCAN+U single point with independent-particle optics (44 atoms, 72 k-points, 1 k-point for the optics, 82 empty bands, spin-polarised): 3.1 min on 16 vCPUs (AMD EPYC).", "Together these used 2.0 vCPU-hours."]}}